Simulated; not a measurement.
{"step": "CH3NH* → CH2NH* + H*", "face": "TaSi₂(10-12)", "about": "Part of a network of reactions for the thermal atomic layer deposition of TaSi2 on itself. The slab was cut from the crystal at rev-vdW-DF2's lattice (a = 4.800, c = 6.586 Å), and is 7.6 Å thick, with its lowest 52% of atoms held and Si outermost. In rev-vdW-DF2 it had the lowest surface energy of 24 endings of 6 low-index faces that aren't polar, each in its smallest cell, at chemical potentials midway between those of the film's equilibria with its two neighbouring solids. In rev-vdW-DF2's tests of this slab with Cl, CO and an adatom, a finer k-mesh than the energies' moved an energy of adsorption by up to 0.009 eV (0.6%), a wider cell (where the site was the same) by 0.01 eV (0.7%), and more held layers by 0.06 eV (3.8%), where the percentages are of those energies' mean size.", "method": "Plane-wave PAW DFT in our DFT code. rev-vdW-DF2 made the structures and vibrations, from starts that learned potentials proposed, and r²SCAN+rVV10, optB88-vdW and RPBE are single points on those structures. optB88-vdW is close kin to rev-vdW-DF2, so their agreement shows little, and RPBE has no dispersion, so it binds large fragments too weakly. A star marks what is adsorbed. Each fragment is alone in its cell on a clean face, where a film that grows is crowded and rough. Energies are electronic, with no zero-point energy unless they say so. The slab is Ta27Si60, with its lowest 45 atoms held, in a cell of 1.53 nm² by 25 Å, with a dipole correction. Its k-mesh is 2×2 shifted for structures and 3×3 shifted for energies, which are extrapolated from a Gaussian smearing of 0.2 eV. Each energy had a search for lower electronic states. rev-vdW-DF2's also tested for a magnet, and the other methods have spin only where it found one. Wavenumbers are with the slab held still, so by the reduced mass the stretch of a bond to one of its atoms is too low, by up to about half where that atom is much the lighter. Reactants and products are each at their lowest found, and apart, from runs that aren't among those timed here. Atoms count as bonded within 1.22 times the sum of their covalent radii plus 0.1 Å, and hollows of different stacking aren't told apart.", "search": "The learned potential PET-MAD began 18 scans and 40 guesses with the bonds half made, and refined the lowest, which it also tried at 24 other places. Another learned potential climbed from 32 copies of the lowest tops. DFT tried 4 of the lowest paths, and a lower one may exist. Moves between sites and conformers are taken to be faster than the step. One calculator jumped between all these structures, which is the likely cause of any warning on its trajectory's energy.", "known_errors": ["Against 15 barriers of small molecules on Ru, Rh, Ir and NiAl, derived from measurements (three are those of functionals that match molecular beams, one of them RPBE), the mean absolute error was 0.41 eV (46% of the mean size) in rev-vdW-DF2, 0.50 (55%) in r²SCAN+rVV10, 0.35 (39%) in optB88-vdW and 0.16 (18%) in RPBE. On average rev-vdW-DF2 put the 7 from the gas 0.56 eV (77%) too low, the 5 splittings on the surface 0.29 eV (31%) too low and the 3 recombinations 0.28 eV (22%) too high. In rev-vdW-DF2, 29 differences between them of over 0.2 eV (0.87 on average) were 58% off, and 86% had the right sign. So rev-vdW-DF2 missed our pass mark (0.2 eV and 25%, with differences under 50% off and 85% right in sign). RPBE met it. Trends between faces are barely tested. No measured case had a halogen, a precursor or a large ligand, or was on Mo or a silicide.", "A random 162 steps were searched again on PET-MAD alone, about three times as hard and from another seed. In rev-vdW-DF2 its top was over 0.1 eV lower (about 14% of a typical barrier) in 24, and that much higher in 11. Only 10 of the lower ones were converged saddles that lead to the products, and those were at most 0.5 eV lower.", "As a test of the program alone, VASP made r²SCAN+rVV10 single points on the same structures for 1099 steps of smaller fragments without spin. Its barriers differed from our DFT code's by a mean 0.004 eV (0.6% of their mean size), and by at most 0.03."], "outcome": "The top is a saddle that was converged on DFT's forces, with a negative curvature along its mode. DFT relaxations from its two sides gave the structures before and after it. Those could stop at 0.05 eV/Å, so either may be a shelf and no true minimum.", "top_above_the_reactants_eV": {"rev-vdW-DF2": 1.58, "r²SCAN+rVV10": 1.7, "optB88-vdW": 1.67, "RPBE": 1.7, "range": "0.12 eV, 7% of their mean size (0.12 eV without RPBE)"}, "reaction_energy_eV": {"rev-vdW-DF2": 0.39, "r²SCAN+rVV10": 0.38, "optB88-vdW": 0.37, "RPBE": 0.63, "range": "0.26 eV, 59% of their mean size (0.02 eV without RPBE)", "signs": "agree"}, "rates": {"about": "By transition-state theory, at kT/h over the highest in free energy of the top and the two sides, with no tunnelling, diffusion or count of equivalent paths. Where two fragments meet, a constant is per site, and is to be multiplied by both coverages. The adsorbate's atoms vibrate harmonically on a rigid slab, with imaginary modes and those under 50 cm⁻¹ raised to that, which understates the entropy of what is loosely bound.", "°C": [200, 300, 400], "forward": {"rev-vdW-DF2_zero_point_change_to_the_top_eV": -0.18, "rev-vdW-DF2_prefactor_over_the_top_at_300_°C_per_s": "2.7e+12", "log10_rate_constant_per_s": {"rev-vdW-DF2": [-2.5, 0.1, 2.0], "r²SCAN+rVV10": [-3.8, -0.9, 1.1], "optB88-vdW": [-3.5, -0.7, 1.3], "RPBE": [-3.8, -0.9, 1.1], "range": [1.3, 1.0, 0.9], "range_without_RPBE": [1.3, 1.0, 0.9]}}, "backward": {"rev-vdW-DF2_zero_point_change_to_the_top_eV": -0.04, "rev-vdW-DF2_prefactor_over_the_top_at_300_°C_per_s": "1.4e+13", "log10_rate_constant_per_s": {"rev-vdW-DF2": [0.9, 3.1, 4.6], "r²SCAN+rVV10": [-0.5, 1.9, 3.6], "optB88-vdW": [-0.3, 2.1, 3.8], "RPBE": [2.1, 4.1, 5.5], "range": [2.6, 2.2, 1.9], "range_without_RPBE": [1.4, 1.2, 1.0]}}}, "in_rev-vdW-DF2": {"apart": {"CH3NH*": "N to 1 Si and 1 Ta", "CH2NH*": "C to 1 Si; N to 2 Ta", "H*": "H to 1 Si and 1 Ta"}, "along_the_path": {"before": {"eV_against_the_top_on_the_structures_mesh": -1.56, "parting_C1–H3_Å": 1.1, "bonded": "N to 1 Si and 1 Ta"}, "top": {"eV_against_the_top_on_the_structures_mesh": 0.0, "parting_C1–H3_Å": 1.74, "bonded": "C to 1 Ta; H to 1 Ta; N to 1 Si and 1 Ta"}, "after": {"eV_against_the_top_on_the_structures_mesh": -0.37, "parting_C1–H3_Å": 2.47, "bonded": "C to 1 Ta; H to 1 Si and 1 Ta; N to 1 Si and 1 Ta"}}, "at_the_top": {"bonds_to_the_slab_Å": {"C1–Ta(s)": [2.44], "H3–Ta(s)": [1.88], "N5–Si(s)": [1.83], "N5–Ta(s)": [2.32]}, "own_bonds_Å": {"C1–H2": 1.09, "C1–H4": 1.09, "C1–N5": 1.39, "N5–H6": 1.03}, "bader_charge_e": -0.92, "bader_charges_e": {"C1": 0.28, "H2": 0.07, "H3": -0.27, "H4": 0.07, "N5": -1.46, "H6": 0.39}, "work_function_eV": {"clean": 4.94, "with_it": 4.4}, "d_band_centre_of_the_bonded_atoms_when_clean_eV": 0.62, "largest_move_of_a_slab_atom_Å": 0.2, "wavenumbers_cm-1": "783i 170 248 296 406 449 564 715 788 1022 1085 1177 1330 1430 1544 3011 3115 3168", "structure_Å": "C1 0.00 0.00 1.76; H2 0.36 -0.98 2.08; H3 1.11 0.98 0.86; H4 0.12 0.80 2.49; N5 -1.21 0.02 1.08; H6 -1.73 0.91 1.16; Ta(s) 0.34 0.17 -0.65; Si(s) -2.09 -1.13 -0.05"}}, "doubts": ["Some of these results are doubtful; see the notes after them."], "notes_on_the_results": {"doubts": ["CH2NH* moves an atom of the slab by 1.27 Å, so it doesn't simply lie on the face as that was cut."]}, "run_times": ["a search for a fragment's poses with the learned potential PET-MAD (93 atoms): 232 s on 16 vCPUs (AMD EPYC).", "a search for a step's saddles with the learned potential PET-MAD (93 atoms): 880 s on 16 vCPUs (AMD EPYC).", "rev-vdW-DF2 search for a saddle and its ends in our DFT code, with the learned potential PET-MAD choosing the steps, 2 runs (93 atoms): 865 to 1,196 s each on 16 vCPUs (AMD EPYC).", "rev-vdW-DF2 relaxation of a slab in our DFT code (87 atoms): 36 s on 16 vCPUs (AMD EPYC).", "rev-vdW-DF2 single point on a slab in our DFT code, with a search for lower electronic states, 3 runs (87 to 93 atoms): 24 to 1,963 s each on 16 vCPUs (AMD EPYC, Intel Xeon).", "r²SCAN+rVV10 single point on a slab in our DFT code, with a search for lower electronic states, 2 runs (87 to 93 atoms): 135 to 204 s each on 16 vCPUs (AMD EPYC).", "optB88-vdW single point on a slab in our DFT code, with a search for lower electronic states, 2 runs (87 to 93 atoms): 43 to 215 s each on 16 vCPUs (AMD EPYC, Intel Xeon).", "RPBE single point on a slab in our DFT code, with a search for lower electronic states, 2 runs (87 to 93 atoms): 48 to 49 s each on 16 vCPUs (AMD EPYC).", "searches for saddles and their ends with a learned potential, and not DFT (93 atoms): 27 s on one shared H100.", "rev-vdW-DF2 force constants of an adsorbate by finite differences in our DFT code (93 atoms): 829 s on 16 vCPUs (AMD EPYC)."]}